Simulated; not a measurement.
{"formula": "AgTe2Se", "space_group": "I4/mmm", "property": "relaxed structure and formation energy", "method": {"name": "r²SCAN+rVV10", "program": "dft"}, "notes": ["A learned potential took the relaxation's first steps, and DFT finished it. No distortion of lower symmetry was looked for, except any that an order of spins or orbitals brings, so the crystal may be unstable against one.", "The values with spin–orbit coupling rest on a further run, with no atom moved. All the others leave it out.", "The hull is built from a list of measured and predicted phases of these elements, in the same method. Most of those were relaxed by a learned potential and then loosely by DFT, which in a few left the potential's cell as it was.", "In our tests the cohesive energies of 22 transition metals missed by 0.4 eV per atom on average, and a compound carries its elements' errors in proportion.", "The states at the Fermi level are averaged over about 0.1 eV.", "The formation energy is relative to fcc Ag, trigonal Te and trigonal Se."], "structure": {"cell": {"a": 5.788, "c": 6.083}, "sites": [["Ag", "2a", 0, 0, 0], ["Te", "4c", 0, 0.5, 0], ["Se", "2b", 0, 0, 0.5]], "relaxed_in": "r²SCAN+rVV10", "before_relaxation": {"source": "a calculated one from the Alexandria database", "space_group": "I4/mmm", "cell": {"a": 5.785, "c": 6.342}, "sites": [["Ag", "2a", 0, 0, 0], ["Te", "4c", 0, 0.5, 0], ["Se", "2b", 0, 0, 0.5]]}}, "values": {"formation_energy_eV_per_atom": -0.035, "energy_above_hull_meV_per_atom": 19, "cohesive_energy_eV_per_atom": 2.75, "band_gap_eV": 0.0, "states_at_fermi_level_per_eV_per_atom": 0.49, "unenhanced_sommerfeld_coefficient_mJ_per_K2_per_mol_of_atoms": 1.14, "density_g_per_cm3": 7.2, "volume_Å3_per_atom": 25.48, "magnetic_order": "none", "formation_energy_with_spin_orbit_eV_per_atom": -0.032, "band_gap_with_spin_orbit_eV": 0.0, "states_at_fermi_level_with_spin_orbit_per_eV_per_atom": 0.5, "dimensions_of_bonding": 3, "is_polar": false, "nearest_neighbours_Å": {"Ag–Te": 2.89, "Te–Se": 2.89}, "neighbours": {"Ag": "4 Te at 2.89 Å and 2 Se at 3.04 Å [AgTe₄Se₂ octahedron]", "Te": "2 Ag at 2.89 Å, 2 Se at 2.89 Å and 2 Te at 3.04 Å", "Se": "4 Te at 2.89 Å and 2 Ag at 3.04 Å"}, "lowest_mixture_of_other_formulas": [{"formula": "Ag2Se", "space_group": "P2_12_12_1", "share_of_atoms": 0.375, "formation_energy_eV_per_atom": -0.125, "structure_is_from": "the Materials Project"}, {"formula": "Te2Se", "space_group": "C2", "share_of_atoms": 0.375, "formation_energy_eV_per_atom": -0.019, "structure_is_from": "our own calculations"}, {"formula": "Te", "share_of_atoms": 0.25}], "energy_above_that_mixture_meV_per_atom": 19}, "notes_on_the_results": {"notes": ["Another structure of this formula, one from Alexandria in space group I4mm, lies 20 meV per atom above the crystal.", "No lower state came from starting with parallel spins."], "on_the_method": {"known_error": "On compounds with a large volume per atom in our tests, it missed measured formation enthalpies by 0.06 eV per atom and volumes by 1.7% on average. Its competing phases and elements may have used any of our builds. Put on one zero, their energies agreed within 0.13 meV per atom in nine of ten, but about one magnetic run in fifty ended in another state."}}, "run_times": {"relaxation_and_ground_state": ["The learned potential PET-MAD, first guess at the structure, which DFT may not use (4 atoms): 12 s on 4 vCPUs (Intel Xeon).", "r²SCAN+rVV10 single point, 4 runs (4 atoms): from 8 s (5×5×5 k-mesh, spin-polarised) to 12 s (7×7×7 k-mesh, spin-polarised, light settings) on 4 vCPUs, summing to 40 s.", "r²SCAN+rVV10 relaxation (4 atoms, 7×7×7 k-mesh, 4 steps): 13 s on 4 vCPUs (AMD EPYC).", "r²SCAN+rVV10 relaxation (4 atoms, 13×13×13 k-mesh, 4 steps): 11 s on 16 vCPUs (AMD EPYC).", "r²SCAN+rVV10 single point with band energies (4 atoms, 8×8×8 k-mesh, bands at 215 k-points): 20 s on 4 vCPUs (Intel Xeon).", "r²SCAN+rVV10 single point with density of states (4 atoms, 11×11×11 k-mesh): 18 s on 4 vCPUs (AMD EPYC).", "r²SCAN+rVV10+SOC single point with density of states (4 atoms, 11×11×11 k-mesh): 15 s on 16 vCPUs (AMD EPYC).", "Together these used 14 vCPU-minutes."]}}